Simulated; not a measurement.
{"guest": "O", "face": "hexagonal MoSi₂(10-11)", "about": "O on the face and between the atoms under it. That bears on whether it gathers at the face of a growing film of MoSi2, or is buried in it. The face was cut from the crystal with a = 4.61, c = 6.60 Å, with Si outermost.", "coverage": "1 O atom in the cell, or 1.4 on each nm²", "method": "Plane-wave PAW DFT in VASP 6.6.1, with its usual datasets at 450 eV. rev-vdW-DF2 made the structures, from the proposals of the learned potential PET-MAD. RPBE, BEEF-vdW and r²SCAN+rVV10 are single points on those, with all lengths scaled to each one's own lattice. The face is an ideal one, in a small cell with no other defect, and energies are electronic unless they say otherwise. The slab is Mo18Si40, 10.2 Å thick with its lowest 18 atoms held, in a cell of 0.71 nm² by 23.8 Å. Its k-mesh is 3×3 for structures and 4×4 shifted for energies, which are extrapolated from a Gaussian smearing of 0.2 eV, and have a dipole correction. The slab's runs have no spin, and each state was tested for a magnet from one start in rev-vdW-DF2. Against rev-vdW-DF2's, lengths are +0.5% in RPBE, +0.0% in BEEF-vdW, -0.5% in r²SCAN+rVV10. A depth is measured from the surface that a ball of radius 4 Å traces as it rolls over the film's nuclei. An atom is on the face where that is negative, shallow down to 2.15 Å, and deep from there to 4.3 Å.", "search": "PET-MAD relaxed 224 starts of the atom, on the face and under it, and found 69 minima that leave the other atoms on their sites. DFT relaxed the lowest few of each zone, and also started in up to three shallow holes where PET-MAD has no minimum. A zone's state is the lowest that ended there. Any structure in which whole planes of the film had slid was set aside, even if lower, since these values are for the unfaulted film. PET-MAD then tried 96 bands between near minima, and 48 pushes of the atom. A top is the highest saddle that DFT converged on the lowest route that was found between two states, and was followed down on both sides. A route may begin at any site on the face whose depth is less than −0.8 Å, since moves along the face are taken to be easier. A lower state or route may exist, and a hop this near the face needn't have the bulk's barrier. Last, as a test, each buried state with a film atom over 0.6 Å off its clean site was shaken at random, by about 0.08 Å an atom, and relaxed again. One such shake can miss an unstable state.", "known_errors": ["Our check against measurements, mostly quoted ones, had only lone atoms in pure metals, with no halogen and only two on a lattice site. It added the interstitials' zero-point energies. For the deepest H's energy against the enthalpy of solution in the bulk, in 14 cases (H), rev-vdW-DF2 was off by a mean 0.11 eV (24% of their mean size), and by 21% in the changes between them, which met our mark. The first figure is 42% in RPBE, 52% in BEEF-vdW and 23% in r²SCAN+rVV10. For the face's state against the deepest, beside the enthalpy of segregation, in 15 cases (C, S, Si and H), rev-vdW-DF2 was off by a mean 0.29 eV (23% of their mean size), and by 56% in the changes between them, which missed our mark. The first figure is 25% in RPBE, 25% in BEEF-vdW and 30% in r²SCAN+rVV10. Those on a lattice site were off by 0.70 eV (50%) and 0.75 eV (79%), against measurements that we had marked beforehand as weak.", "For the barriers against measured ones, most of which are of diffusion in the bulk and were set beside the inner hop's, in 15 cases (C, H, N and O), rev-vdW-DF2 was off by a mean 0.24 eV (18% of their mean size), and by 34% in the changes between them, which missed our mark. The first figure is 17% in RPBE, 19% in BEEF-vdW and 19% in r²SCAN+rVV10.", "In random samples, the differences between a case's states and tops moved by a mean 0.01 eV (1% of their mean size) and at most 0.10 eV, in 174 cases, with two more k-points each way in rev-vdW-DF2. Lone atoms' formation energies then moved by a mean 0.01 eV (1% of their mean size) and at most 0.14 eV, in 171 cases. The Bader charges' grid wasn't tested.", "Our DFT code, a second code with its own datasets, differed on the energies between states and tops by a mean 0.02 eV (1% of their mean size) and at most 0.14 eV, in 122 cases, and in r²SCAN+rVV10 by a mean 0.02 eV (1% of their mean size) and at most 0.15 eV, in 122 cases. It didn't repeat the formation energies.", "On lattice sites, a larger slab moved those differences in rev-vdW-DF2 by a mean 0.11 eV (13% of their mean size) and at most 0.53 eV, in 18 cases, and the formation energies by a mean 0.09 eV (5% of their mean size) and at most 0.59 eV, in 20 cases.", "Between the atoms, a larger slab moved those differences in rev-vdW-DF2 by a mean 0.08 eV (4% of their mean size) and at most 0.37 eV, in 9 cases, and the formation energies by a mean 0.05 eV (4% of their mean size) and at most 0.20 eV, in 9 cases.", "With three times the starts, on the same potential, 1 of 119 states and 1 of 15 tops were new or over 0.05 eV lower."], "states": {"on the face": {"formation_energy_eV": {"from": "H2O less H2, in the gas", "rev-vdW-DF2": -1.06, "RPBE": -0.76, "BEEF-vdW": -1.01, "r²SCAN+rVV10": -1.14, "range": "0.38 eV, 38% of their mean size", "signs": "agree"}, "in_rev-vdW-DF2": {"depth_Å": -1.34, "height_over_the_clean_face's_outermost_atoms_Å": 1.07, "nearest_neighbours_Å": {"Si": [1.68, 1.75]}, "bader_charge_e": -1.57, "largest_move_of_a_film_atom_Å": 0.15, "strain_energy_of_the_film_without_its_guests_on_the_structures_mesh_eV": 0.12, "wavenumbers_cm-1": "219 482 616", "it_and_its_neighbours_Å": "O 0.00 0.00 1.07; Si -1.20 -0.07 -0.10; Si 1.32 0.51 0.04"}}, "shallow": {"formation_energy_eV": {"from": "H2O less H2, in the gas", "rev-vdW-DF2": 1.29, "RPBE": 1.88, "BEEF-vdW": 1.56, "r²SCAN+rVV10": 1.4, "range": "0.59 eV, 38% of their mean size", "signs": "agree"}, "energy_over_that_on_the_face_eV": {"rev-vdW-DF2": 2.35, "RPBE": 2.64, "BEEF-vdW": 2.57, "r²SCAN+rVV10": 2.54, "range": "0.29 eV, 11% of their mean size", "signs": "agree"}, "in_rev-vdW-DF2": {"depth_Å": 0.19, "height_over_the_clean_face's_outermost_atoms_Å": -0.79, "nearest_neighbours_Å": {"Si": [1.7], "Mo": [2.08]}, "bader_charge_e": -1.36, "largest_move_of_a_film_atom_Å": 1.34, "strain_energy_of_the_film_without_its_guests_on_the_structures_mesh_eV": 1.83, "wavenumbers_cm-1": "217 321 644", "it_and_its_neighbours_Å": "O 0.00 0.00 -0.79; Si -1.47 0.04 0.06; Mo 1.74 1.05 -1.23"}}, "deep": {"formation_energy_eV": {"from": "H2O less H2, in the gas", "rev-vdW-DF2": 2.16, "RPBE": 2.78, "BEEF-vdW": 2.53, "r²SCAN+rVV10": 2.38, "range": "0.62 eV, 25% of their mean size", "signs": "agree"}, "energy_over_that_on_the_face_eV": {"rev-vdW-DF2": 3.22, "RPBE": 3.54, "BEEF-vdW": 3.54, "r²SCAN+rVV10": 3.52, "range": "0.32 eV, 9% of their mean size", "signs": "agree"}, "in_rev-vdW-DF2": {"depth_Å": 2.57, "height_over_the_clean_face's_outermost_atoms_Å": -3.42, "nearest_neighbours_Å": {"Si": [1.68, 1.71], "Mo": [2.03]}, "bader_charge_e": -1.64, "largest_move_of_a_film_atom_Å": 0.45, "strain_energy_of_the_film_without_its_guests_on_the_structures_mesh_eV": 1.44, "wavenumbers_cm-1": "309 606 712", "it_and_its_neighbours_Å": "O 0.00 0.00 -3.42; Si -0.89 -1.42 -3.29; Si 1.08 0.70 -2.29; Mo -0.83 1.38 -4.65"}}}, "barriers": {"rates": "By transition-state theory for one atom, at kT/h over the highest in free energy of the top and the two states, with no tunnelling or count of equivalent paths. Only that atom vibrates, harmonically and as in rev-vdW-DF2, with modes under 50 cm⁻¹ raised to that. At a top it has the two modes across its own motion.", "°C": [200, 300, 400], "from the face to the shallow state": {"route": "PET-MAD's route has 2 saddles, of which DFT tried the highest 1. DFT tried the tops of 2 routes.", "inward": {"barrier_eV": {"rev-vdW-DF2": 2.46, "RPBE": 2.71, "BEEF-vdW": 2.64, "r²SCAN+rVV10": 2.62, "range": "0.25 eV, 10% of their mean size"}, "rev-vdW-DF2_zero_point_change_to_the_top_eV": -0.04, "rev-vdW-DF2_prefactor_at_300_°C_per_s": "8.8e+12", "log10_rate_constant_per_s": {"rev-vdW-DF2": [-12.9, -8.4, -5.2], "RPBE": [-15.5, -10.5, -7.0], "BEEF-vdW": [-14.8, -9.9, -6.5], "r²SCAN+rVV10": [-14.6, -9.7, -6.3], "range": [2.6, 2.1, 1.8]}}, "outward": {"no_single_barrier_or_rate": "On PET-MAD the route passes a minimum 1.2 eV under this state, at a depth of -1.1 Å, from which it has to climb 0.5 eV. If it is that deep, it would hold the atom, and the top's height wouldn't give the time that this way takes.", "top_over_this_state_eV": {"rev-vdW-DF2": 0.11, "RPBE": 0.07, "BEEF-vdW": 0.06, "r²SCAN+rVV10": 0.08, "range": "0.05 eV, of values near zero"}}, "top_in_rev-vdW-DF2": {"depth_Å": 0.1, "height_over_the_clean_face's_outermost_atoms_Å": -0.61, "nearest_neighbours_Å": {"Si": [1.76, 2.03]}, "bader_charge_e": -1.46, "largest_move_of_a_film_atom_Å": 1.58, "strain_energy_of_the_film_without_its_guests_on_the_structures_mesh_eV": 1.86, "wavenumbers_cm-1": "250 457", "it_and_its_neighbours_Å": "O 0.00 0.00 -0.61; Si -1.51 0.31 0.24; Si -0.18 -1.88 0.11"}, "minima_on_its_two_sides_in_rev-vdW-DF2": {"outer": {"is": "with one of the film's atoms moved by over 1.5 Å", "depth_Å": -0.95, "eV_against_the_top_on_the_structures_mesh": -0.99}, "inner": {"is": "shallow", "depth_Å": 0.19, "eV_against_the_top_on_the_structures_mesh": -0.11}}}, "from the shallow state to the deep state": {"route": "PET-MAD's route has 9 saddles, of which DFT tried the highest 2.", "inward": {"no_single_barrier_or_rate": "In rev-vdW-DF2 on the structures' mesh, the route passes a minimum 2.12 eV under this state, at a depth of -1.2 Å, from which it has to climb 3.40 eV. That minimum would hold the atom, and the top's height wouldn't give the time that this way takes.", "top_over_this_state_eV": {"rev-vdW-DF2": 1.28, "RPBE": 1.3, "BEEF-vdW": 1.32, "r²SCAN+rVV10": 1.35, "range": "0.07 eV, 5% of their mean size"}}, "outward": {"no_single_barrier_or_rate": "In rev-vdW-DF2 on the structures' mesh, the route passes a minimum 2.99 eV under this state, at a depth of -1.2 Å, from which it has to climb 2.23 eV. That minimum would hold the atom, and the top's height wouldn't give the time that this way takes.", "top_over_this_state_eV": {"rev-vdW-DF2": 0.41, "RPBE": 0.41, "BEEF-vdW": 0.35, "r²SCAN+rVV10": 0.37, "range": "0.06 eV, 16% of their mean size"}}, "top_in_rev-vdW-DF2": {"depth_Å": 1.98, "height_over_the_clean_face's_outermost_atoms_Å": -2.92, "nearest_neighbours_Å": {"Si": [1.69, 1.69], "Mo": [2.16]}, "bader_charge_e": -1.64, "largest_move_of_a_film_atom_Å": 0.46, "strain_energy_of_the_film_without_its_guests_on_the_structures_mesh_eV": 1.42, "wavenumbers_cm-1": "270 759", "it_and_its_neighbours_Å": "O 0.00 0.00 -2.92; Si -1.29 -0.99 -3.38; Si 0.97 1.36 -2.68; Mo 0.81 -1.47 -1.56"}, "minima_on_its_two_sides_in_rev-vdW-DF2": {"outer": {"is": "shallow", "depth_Å": 1.21, "eV_against_the_top_on_the_structures_mesh": -0.51}, "inner": {"is": "deep", "depth_Å": 2.57, "eV_against_the_top_on_the_structures_mesh": -0.41}}}}, "notes_on_the_results": {"doubts": ["The shallow state has one of the film's atoms 1.3 Å off its site, so its energy includes that rearrangement."]}, "run_times": ["rev-vdW-DF2 single points on a crystal at several volumes in VASP (9 atoms): 502 s on 16 vCPUs (Intel Xeon).", "RPBE single points on a crystal at several volumes in VASP (9 atoms): 166 s on 16 vCPUs (Intel Xeon).", "BEEF-vdW single points on a crystal at several volumes in VASP (9 atoms): 733 s on 16 vCPUs (AMD EPYC).", "r²SCAN+rVV10 single points on a crystal at several volumes in VASP (9 atoms): 584 s on 16 vCPUs (AMD EPYC).", "a search with the learned potential PET-MAD, 6 runs (58 to 59 atoms): 17 to 4,104 s each on 16 vCPUs (AMD EPYC, Intel Xeon).", "rev-vdW-DF2 relaxation of a slab in VASP, with the learned potential PET-MAD choosing the steps, 18 runs (58 to 59 atoms): 290 to 2,390 s each on 16 vCPUs (AMD EPYC, Intel Xeon).", "rev-vdW-DF2 single point on a slab in VASP, with Bader's charges by critic2, 7 runs (58 to 59 atoms): 334 to 592 s each on 16 vCPUs (AMD EPYC, Intel Xeon).", "RPBE, BEEF-vdW and r²SCAN+rVV10 single points on a slab in VASP, 6 runs (58 to 59 atoms): 1,274 to 2,086 s each on 16 vCPUs (AMD EPYC, Intel Xeon).", "rev-vdW-DF2 test for spin in VASP (58 atoms): 1,044 s on 16 vCPUs (AMD EPYC).", "rev-vdW-DF2 test for spin, force constants of a guest, and single point without it in VASP, 6 runs (59 atoms): 1,468 to 2,616 s each on 16 vCPUs (AMD EPYC, Intel Xeon).", "rev-vdW-DF2 search for a saddle in VASP, with the learned potential PET-MAD choosing the steps, 6 runs (59 atoms): 1,065 to 2,370 s each on 16 vCPUs (AMD EPYC, Intel Xeon).", "rev-vdW-DF2 relaxations from a saddle's two sides in VASP, with the learned potential PET-MAD choosing the steps, 3 runs (59 atoms): 1,754 to 3,543 s each on 16 vCPUs (AMD EPYC, Intel Xeon).", "rev-vdW-DF2 band between two minima in VASP, with the learned potential PET-MAD choosing the steps (59 atoms): 14,457 s on 32 vCPUs (AMD EPYC).", "rev-vdW-DF2 relaxation of a molecule, and its single points in four functionals, in VASP, 2 runs (2 to 3 atoms): 132 to 209 s each on 16 vCPUs (AMD EPYC)."]}